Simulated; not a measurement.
{"formula": "BaMg4Ge3", "space_group": "P4/mmm", "property": "Seebeck coefficient against doping and temperature", "of": {"carriers": "holes"}, "method": {"name": "Boltzmann equation at a constant relaxation time, on HSE06's bands with spin–orbit coupling, as our own script fitted them to its levels and r²SCAN's", "program": "The DFT code and BoltzTraP2 26.3.1", "known_error": "In our tests on five undoped semimetals at 300 K, it had the wrong sign in two, and missed the measured coefficients by 8 to 79 μV/K, while it gave another, Fe₂VAl, a false gap of about 1 eV. In later tests with the DFT code on ScAs and WSi₂, whose bands overlap by over 1 eV, it had the right signs, and missed their small coefficients by up to 7 μV/K. Our only test on a doped crystal whose bands overlap by over 0.1 eV in r²SCAN was Cu₃SbSe₄, which is really a semiconductor, and there it missed measured coefficients by up to 370 μV/K. Our checks add no k-points between the lines that a note describes, so a value can occasionally be off by several times what they show, above all where many bands cross near an edge, as in a supercell."}, "notes": ["Each mass is that of one parabolic band with as many holes and the same conductivity or Seebeck coefficient. Those are of the holes alone, and count the undoped crystal's own among them.", "The values without an axis are for grains of all orientations side by side.", "While one sign of carrier conducts, the coefficient depends on how the relaxation time changes with energy, and not on its length. The second set of values has scattering in proportion to the density of states, which in doped crystals missed measurements by more, nearly always falling short, and sometimes had the wrong sign. Among undoped semimetals it had the measured sign in CoSi, NbP, NbAs, TaAs and ScAs, but on r²SCAN's bands not in Fe₂VAl.", "Doping only moves the Fermi level in the static crystal's bands, which is crude at 10²¹ per cm³. Phonon drag and polarons are left out, and whether the crystal can be so doped or so heated isn't calculated."], "caution": "Some of these results are doubtful; see the notes after them.", "structure": {"cell": {"a": 4.63, "c": 8.735}, "sites": [["Ba", "1a", 0, 0, 0], ["Mg", "4i", 0, 0.5, 0.3192], ["Ge", "1b", 0, 0, 0.5], ["Ge", "2h", 0.5, 0.5, 0.1482]], "relaxed_in": "r²SCAN", "starting_structure": "a measured one from the Crystallography Open Database"}, "values": {"net_doping_per_cm3": [1e+18, 1e+19, 1e+20, 1e+21], "seebeck_coefficient_microvolt_per_K": {"300 K": [37, 40, 51, 48], "600 K": [37, 41, 69, 85], "900 K": [31, 35, 63, 105]}, "seebeck_coefficient_with_scattering_by_density_of_states_microvolt_per_K": {"300 K": [-38, -34, -1, -6], "600 K": [-48, -47, -36, 13], "900 K": [-50, -50, -46, 16]}, "seebeck_coefficient_by_axis_microvolt_per_K": {"a": {"300 K": [43, 46, 58, 50], "600 K": [44, 48, 79, 87], "900 K": [37, 40, 71, 108]}, "c": {"300 K": [null, null, null, 40], "600 K": [21, 23, 43, 76], "900 K": [16, 19, 41, 95]}}, "conductivity_over_relaxation_time_1e18_per_ohm_m_s": {"300 K": [16, 17, 21, 71], "600 K": [21, 21, 23, 69], "900 K": [27, 27, 29, 67]}, "conductivity_over_relaxation_time_by_axis_1e18_per_ohm_m_s": {"a": {"300 K": [17, 17, 22, 86], "600 K": [22, 22, 25, 82], "900 K": [30, 30, 32, 79]}, "c": {"300 K": [null, null, null, 41], "600 K": [18, 18, 19, 42], "900 K": [22, 22, 22, 43]}}, "undoped_seebeck_coefficient_microvolt_per_K": {"300 K": 37, "600 K": 37, "900 K": 31}, "undoped_seebeck_coefficient_with_scattering_by_density_of_states_microvolt_per_K": {"300 K": -38, "600 K": -48, "900 K": -50}, "undoped_seebeck_coefficient_by_axis_microvolt_per_K": {"a": {"300 K": 43, "600 K": 44, "900 K": 37}, "c": {"300 K": null, "600 K": 20, "900 K": 16}}, "undoped_conductivity_over_relaxation_time_1e18_per_ohm_m_s": {"300 K": 16, "600 K": 21, "900 K": 27}, "undoped_conductivity_over_relaxation_time_by_axis_1e18_per_ohm_m_s": {"a": {"300 K": 17, "600 K": 22, "900 K": 30}, "c": {"300 K": null, "600 K": 18, "900 K": 22}}, "undoped_carriers_of_each_sign_per_cm3": {"300 K": 7.6e+19, "600 K": 1.1e+20, "900 K": 1.5e+20}, "fermi_level_below_the_valence_band_top_eV": {"300 K": [0.06, 0.06, 0.1, 0.27], "600 K": [0.04, 0.04, 0.08, 0.25], "900 K": [0.01, 0.02, 0.05, 0.23]}, "conductivity_mass_in_electron_masses": {"300 K": [0.29, 0.29, 0.31, 0.4], "600 K": [0.33, 0.33, 0.34, 0.43], "900 K": [0.38, 0.38, 0.39, 0.45]}, "seebeck_mass_in_electron_masses": {"300 K": [1.1, 1.1, 1.1, 1.7], "600 K": [1.2, 1.2, 1.2, 1.6], "900 K": [1.4, 1.4, 1.4, 1.6]}, "highest_power_factor_over_relaxation_time_1e10_W_per_m_K2_s": {"300 K": 17, "600 K": 50, "900 K": 74}, "doping_at_that_power_factor_per_cm3": {"300 K": 1e+21, "600 K": 1e+21, "900 K": 1e+21}, "seebeck_coefficient_at_that_power_factor_microvolt_per_K": {"300 K": 48, "600 K": 85, "900 K": 105}, "overlap_of_these_bands_eV": 0.31}, "ground_state": {"method": "r²SCAN", "program": "dft", "energy_above_hull_meV_per_atom": 0, "magnetic_order": "none"}, "notes_on_the_results": {"notes": ["The bands are r²SCAN's, corrected by a fit to HSE06's own levels at 73 k-points. Near the edges the fit misses a point that is left out of it by about 8 meV, on average.", "The bands have an overlap of 0.31 eV, against an overlap of 0.38 eV in r²SCAN with spin–orbit coupling. A narrow gap or an overlap can change much with the method, and these results with it. HSE06 was made self-consistent on a thin k-mesh, which can widen a narrow gap by about 0.05 eV.", "Within 0.3 eV of their top, the valence bands have maxima at Z (one valley), at a point near k = (0.21, 0, 0.5) (4 valleys, 0.02 eV lower), at Z (one valley, 0.12 eV lower) and at X (2 valleys, 0.15 eV lower). Here k is in the reciprocal axes of the conventional cell. Valleys with a barrier of under 15 meV between them count as one. Where two bands cross, the interpolation can make the crossing look like a valley.", "The sums count the calculated bands' states within 1.2 eV of the band edges, with BoltzTraP2's limit on the Fermi function's argument (fd._FD_XMAX) set to 60. For the second set, our script finds the mean squared velocity at each energy in bins of 0.005 meV, on up to eight randomly shifted k-meshes.", "BoltzTraP2 interpolated the bands from 1,546 k-points that symmetry leaves distinct, and misses further points near the edges by about 1 meV. The crystal's lattice planes lie up to 8.7 Å apart, so each k-point near a band edge was put on a line of 12 across the zone, at right angles to those planes. As a check, the sums were repeated with lines of half as many, and with a Fourier series that is smoother from one line to the next, and on a coarser mesh of the interpolated bands, each time with other random shifts. That changes the given tables of Seebeck coefficients and conductivities by 5% or less, with a coefficient's size taken as at least 86 μV/K and at most 500. Any that it changes by over 5%, or doesn't give, is null, as is an axis's coefficient wherever its conductivity is. So is any mass or power factor that rests on one, or itself changes by over 10%, or whose best doping isn't settled.", "If the real crystal has a gap, even HSE06 may leave it too narrow or closed, since the structure was relaxed without one, which can move the bonds that set it.", "The undoped crystal's own electrons and holes change the coefficient by 10 μV/K or more up to 10²⁰ per cm³ at 300 K, up to 10²⁰ at 600 K and up to 10²¹ at 900 K, and the second set's often at heavier doping and lower temperature too. Those values hang on the overlap, and on giving electrons and holes the same relaxation time.", "The undoped values hang on the overlap, and the coefficient above all on the assumption that electrons and holes have the same relaxation time. At 300, 600 and 900 K the two sets disagree even in its sign, so the bands alone don't settle it.", "The highest power factor is sought among the dopings of 10¹⁷ to 10²¹ per cm³ that give the coefficient the carriers' own sign, and leave the Fermi level within 0.5 eV of the overlap. At 300, 600 and 900 K it is still rising at one of those limits. At 300 and 600 K its coefficient is under 100 μV/K in size, so the carriers' own conduction of heat would leave a poor thermoelectric."]}, "run_times": {"this_property": ["r²SCAN+SOC single point with band energies, 15 runs (8 atoms, 294 k-points): from 10 s (bands at 6 k-points) to 1.9 min (bands at 155 k-points) on 16 vCPUs, summing to 10 min.", "Gaussian-process model of a hybrid's correction to the bands, 4 runs: 1 to 2 s each on 4 vCPUs (AMD EPYC), summing to 7 s.", "HSE06+SOC single point with band energies, 3 runs (8 atoms, 18 k-points, light settings): from 98 s (bands at 20 k-points) to 1.9 min (bands at 27 k-points) on 16 vCPUs (AMD EPYC), summing to 5.2 min.", "BoltzTraP2, band interpolation and Boltzmann transport, 4 runs (8 atoms, 8 bands): from 24 s to 55 s (both of those: 1,546 irreducible k-points) on 4 vCPUs (AMD EPYC), summing to 2.9 min.", "BoltzTraP2, band interpolation and search for valleys (8 atoms, 8 bands, 623 irreducible k-points): 14 s on 4 vCPUs (AMD EPYC).", "Together these used 4.2 vCPU-hours."]}}